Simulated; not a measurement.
{"formula": "Ti4Ta2Nb5", "space_group": "P-1", "property": "relaxed structure and formation energy", "method": {"name": "r²SCAN", "program": "dft", "known_error": "On alloys and other crystals with few anions or none in our tests, it missed measured formation enthalpies by 0.05 eV per atom and volumes by 1.5% on average. Its competing phases and elements may have used any of our builds. Put on one zero, their energies agreed within 0.13 meV per atom in nine of ten, but about one magnetic run in fifty ended in another state."}, "notes": ["A learned potential took the relaxation's first steps, and DFT finished it. No distortion of lower symmetry was looked for, except any that an order of spins or orbitals brings, so the crystal may be unstable against one.", "The values with spin–orbit coupling rest on a further run, with no atom moved and the spins started along c. All the others leave it out.", "The hull is built from a list of measured and predicted phases of these elements, in the same method. Most of those were relaxed by a learned potential and then loosely by DFT, which in a few left the potential's cell as it was.", "In our tests the cohesive energies of 22 transition metals missed by 0.4 eV per atom on average, and a compound carries its elements' errors in proportion.", "The states at the Fermi level are averaged over about 0.1 eV.", "A label such as Ti1 counts that element's sites, in the structure's order.", "The formation energy is relative to ω-Ti (lower in r²SCAN than its usual form), bcc Ta and bcc Nb.", "Our list of phases has no other structure of this formula, so none was compared."], "caution": "Some of these results are doubtful; see the notes after them.", "values": {"formation_energy_eV_per_atom": 0.039, "energy_above_hull_meV_per_atom": 42, "cohesive_energy_eV_per_atom": 6.03, "band_gap_eV": 0.0, "states_at_fermi_level_per_eV_per_atom": 1.46, "unenhanced_sommerfeld_coefficient_mJ_per_K2_per_mol_of_atoms": 3.44, "density_g_per_cm3": 8.68, "volume_Å3_per_atom": 17.71, "magnetic_order": "ferromagnetic", "kind_of_order_is_decided_in_this_method": false, "net_moment_μB_per_formula_unit": 1.96, "formation_energy_with_spin_orbit_eV_per_atom": 0.037, "band_gap_with_spin_orbit_eV": 0.0, "states_at_fermi_level_with_spin_orbit_per_eV_per_atom": 1.47, "dimensions_of_bonding": 3, "is_polar": false, "nearest_neighbours_Å": {"Ta–Nb": 2.81, "Nb–Nb": 2.82, "Ti–Ti": 2.82}, "neighbours": {"Ti1": "4 Ti (2 at 2.82, 1 at 2.91 and 1 at 3.33 Å), 6 Nb (3 at 2.85 to 2.88 and 3 at 3.26 to 3.32 Å) and 4 Ta at 2.86 to 3.21 Å", "Ti2": "4 Ti (2 at 2.82, 1 at 2.91 and 1 at 3.24 Å), 8 Nb (4 at 2.82 to 2.89 and 4 at 3.28 to 3.33 Å) and 2 Ta at 2.87 and 3.13 Å", "Ta": "4 Nb (2 at 2.81 to 2.82 and 2 at 3.36 to 3.37 Å), 4 Ta (2 at 2.82, 1 at 2.83 and 1 at 3.44 Å) and 6 Ti at 2.86 to 3.21 Å", "Nb1": "10 Nb (6 at 2.82 to 2.86 and 4 at 3.27 to 3.29 Å) and 4 Ti (2 at 2.89 and 2 at 3.28 Å)", "Nb2": "6 Nb (2 at 2.82, 2 at 2.83 and 2 at 3.27 Å), 6 Ti (3 at 2.82 to 2.88 and 3 at 3.28 to 3.33 Å) and 2 Ta at 2.82 and 3.36 Å", "Nb3": "2 Ta at 2.81 and 3.37 Å, 6 Nb (4 at 2.82 to 2.86 and 2 at 3.27 to 3.29 Å) and 6 Ti (3 at 2.83 to 2.87 and 3 at 3.26 to 3.32 Å)"}, "lowest_mixture_of_other_formulas": [{"formula": "Ti", "share_of_atoms": 0.364}, {"formula": "Ta3Nb13", "space_group": "Amm2", "share_of_atoms": 0.342, "formation_energy_eV_per_atom": -0.003, "structure_is_from": "Alexandria"}, {"formula": "Ta2Nb3", "space_group": "C2/m", "share_of_atoms": 0.294, "formation_energy_eV_per_atom": -0.005, "structure_is_by_analogy": true}], "energy_above_that_mixture_meV_per_atom": 42}, "structure": {"cell": {"a": 2.821, "b": 7.182, "c": 9.747, "alpha": 92.26, "beta": 95.15, "gamma": 97.37}, "sites": [["Ti", "2i", 0.0924, 0.8131, 0.4562], ["Ti", "2i", 0.1998, 0.634, 0.9057], ["Ta", "2i", 0.3126, 0.4544, 0.3617], ["Nb", "1a", 0, 0, 0], ["Nb", "2i", 0.363, 0.2698, 0.8194], ["Nb", "2i", 0.4498, 0.09, 0.2735]], "relaxed_in": "r²SCAN", "before_relaxation": {"source": "a calculated one from the Alexandria database", "space_group": "P-1", "cell": {"a": 2.859, "b": 7.152, "c": 9.727, "alpha": 91.83, "beta": 95.52, "gamma": 98.08}, "sites": [["Ti", "2i", 0.1057, 0.8157, 0.4561], ["Ti", "2i", 0.2082, 0.6337, 0.9064], ["Ta", "2i", 0.3064, 0.4543, 0.362], ["Nb", "1a", 0, 0, 0], ["Nb", "2i", 0.3648, 0.2706, 0.8188], ["Nb", "2i", 0.4518, 0.0911, 0.274]]}}, "notes_on_the_results": {"notes": ["Another state ties with parallel spins, which are shown by convention.", "The relaxed crystal is itself among the listed phases, one from Alexandria.", "The magnetic order is undecided, since the lowest states are too close to rank with confidence. DFT often gives a metal weak moments that the real one lacks, so this one's may not be real."]}, "run_times": {"relaxation_and_ground_state": ["The learned potential PET-MAD, first guess at the structure, which DFT may not use (11 atoms): 17 s on 4 vCPUs (AMD EPYC).", "r²SCAN single point (11 atoms, 56 k-points, spin-polarised): 35 s on 4 vCPUs (AMD EPYC).", "r²SCAN single point, 25 runs: from 8 s (11 atoms, 176 k-points, light settings) to 1.8 min (22 atoms, 256 k-points, spin-polarised) on 16 vCPUs (AMD EPYC), summing to 17 min.", "r²SCAN relaxation, 4 runs (spin-polarised): from 71 s (11 atoms, 208 k-points, 7 steps) to 3.9 min (22 atoms, 256 k-points, 7 steps) on 16 vCPUs (AMD EPYC), summing to 8.1 min.", "r²SCAN single point, 18 runs (spin-polarised, light settings): from 60 s (11 atoms, 176 k-points) to 2.8 min (22 atoms, 96 k-points) on 16 vCPUs, summing to 35 min.", "r²SCAN single point with band energies (11 atoms, 512 k-points, bands at 586 k-points, spin-polarised): 77 s on 16 vCPUs (AMD EPYC).", "r²SCAN single point with density of states (11 atoms, 120 k-points, 960-point k-mesh for the density of states, spin-polarised): 26 s on 16 vCPUs (AMD EPYC).", "r²SCAN+SOC single point with density of states (11 atoms, 120 k-points, 960-point k-mesh for the density of states): 2.3 min on 16 vCPUs (AMD EPYC).", "Together these used 17 vCPU-hours."]}}